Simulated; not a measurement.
{"formula": "Mg3Cu2Zn9", "space_group": "Immm", "property": "Bader charges", "method": {"name": "r²SCAN, with Bader's analysis of the density", "program": "our DFT code", "known_error": "In our tests on over 100 crystals, our DFT code's and VASP's mean charges of an element differed by 0.01 e in the median, and by about 0.3 e at most, in perchlorates, where our DFT code's match a calculation with all the electrons."}, "notes": ["Sites are numbered by element in the order of the structure's list, and are given only where an element's atoms differ by 0.05 e or more.", "A Bader charge is not an oxidation state: in a salt it's usually smaller, and in an alloy it also counts how the atoms share the space.", "Our own script averages the atoms' charges, and gives any maximum of the density on a bond between two like atoms of a non-metal or metalloid to those atoms.", "Electrons between the atoms, as in an electride, count as an atom's unless the density has a maximum there."], "caution": "The crystal's structure or ground state is in some doubt; see the notes after the results.", "values": {"mean_charges_e": {"Mg": 1.58, "Cu": -0.56, "Zn": -0.4}, "charges_of_unlike_sites_e": {"Zn1": -0.14, "Zn2": -0.21, "Zn3": -0.66}, "mean_basin_volumes_Å3": {"Mg": 6.3, "Cu": 16.1, "Zn": 18.1}}, "structure": {"cell": {"a": 4.201, "b": 9.576, "c": 10.657}, "sites": [["Mg", "2a", 0, 0, 0], ["Mg", "4i", 0, 0, 0.2832], ["Cu", "4h", 0, 0.1431, 0.5], ["Zn", "2d", 0.5, 0, 0.5], ["Zn", "8l", 0, 0.2774, 0.1365], ["Zn", "8l", 0, 0.3677, 0.3715]], "relaxed_in": "r²SCAN", "starting_structure": "a calculated one from the Alexandria database"}, "ground_state": {"method": "r²SCAN", "program": "our DFT code", "energy_above_hull_meV_per_atom": 74, "magnetic_order": "none"}, "notes_on_the_results": {"notes": ["The remaining notes are on the crystal's structure and ground state.", "The crystal's relaxation moved far from the starting structure."]}, "run_times": {"this_property": ["Our DFT code, r²SCAN single point with Bader charges (14 atoms, 432 k-points): 41 s on 16 vCPUs (Intel Xeon)."]}}